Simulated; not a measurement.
{"formula": "K2VBr4", "space_group": "Cmmm", "property": "relaxed structure and formation energy", "method": {"name": "r²SCAN+U+rVV10 (U = 1 eV on V)", "program": "dft", "known_error": "On oxides and halides with a U in our tests, it missed measured formation enthalpies by 0.03 eV per atom and volumes by 2% on average. Its competing phases and elements may have used any of our builds. Put on one zero, their energies agreed within 0.13 meV per atom in nine of ten, but about one magnetic run in fifty ended in another state."}, "notes": ["A learned potential took the relaxation's first steps, and DFT finished it. No distortion of lower symmetry was looked for, except any that an order of spins or orbitals brings, so the crystal may be unstable against one.", "The hull is built from a list of measured and predicted phases of these elements, in the same method. Most of those were relaxed by a learned potential and then loosely by DFT, which in a few left the potential's cell as it was.", "The energies of the metals with a U, and of O₂, F₂ and Cl₂, each have a shift that is fitted to measured formation enthalpies.", "A label such as Br1 counts that element's sites, in the structure's order.", "The formation energy is relative to bcc K, V's fitted energy and solid Br₂.", "Our list of phases has no other structure of this formula, so none was compared.", "In our tests on five chlorides and bromides, the gap in r²SCAN with a U was up to 1.5 eV too narrow.", "r²SCAN+U+rVV10 can choose the wrong magnetic order, or give one to a crystal that really has none."], "caution": "Some of these results are doubtful; see the notes after them.", "structure": {"cell": {"a": 9.707, "b": 12.631, "c": 4.079}, "sites": [["K", "4e", 0.25, 0.25, 0], ["V", "2c", 0.5, 0, 0.5], ["Br", "4g", 0.3149, 0, 0], ["Br", "4j", 0, 0.2881, 0.5]], "relaxed_in": "r²SCAN+U+rVV10 (U = 1 eV on V)", "before_relaxation": {"source": "a calculated one, made by putting other elements into a structure from the Materials Project or the Crystallography Open Database and relaxing it with the learned potential PET-OMat", "space_group": "Cmmm", "cell": {"a": 9.931, "b": 12.855, "c": 4.161}, "sites": [["K", "4e", 0.25, 0.25, 0], ["V", "2c", 0.5, 0, 0.5], ["Br", "4g", 0.3227, 0, 0], ["Br", "4j", 0, 0.2924, 0.5]]}}, "values": {"formation_energy_eV_per_atom": -1.601, "energy_above_hull_meV_per_atom": 57, "band_gap_eV": 2.93, "gap_is_direct": true, "least_direct_gap_eV": 2.93, "density_g_per_cm3": 2.98, "volume_Å3_per_atom": 35.72, "magnetic_order": "ferromagnetic", "kind_of_order_is_decided_in_this_method": false, "net_moment_μB_per_formula_unit": 3.0, "dimensions_of_bonding": 3, "is_polar": false, "nearest_neighbours_Å": {"V–Br": 2.68, "K–Br": 3.21}, "neighbours": {"K": "6 Br (4 at 3.21 and 2 at 3.22 Å)", "V": "6 Br (2 at 2.68 and 4 at 2.72 Å) [VBr₆ octahedron, angles 83 to 97°]", "Br1": "2 V at 2.72 Å (97° apart) and 2 K at 3.22 Å", "Br2": "1 V at 2.68 Å and 4 K at 3.21 Å"}, "lowest_mixture_of_other_formulas": [{"formula": "K4VBr6", "space_group": "R-3c", "share_of_atoms": 0.524, "formation_energy_eV_per_atom": -1.775, "structure_is_by_analogy": true}, {"formula": "KVBr3", "space_group": "Pnma", "share_of_atoms": 0.476, "formation_energy_eV_per_atom": -1.528, "structure_is_by_analogy": true}], "energy_above_that_mixture_meV_per_atom": 57}, "notes_on_the_results": {"notes": ["Another state ties with parallel spins, which are shown by convention.", "Through its 6 Br, V shares edges with 2 V. That count leaves out K.", "The magnetic order is undecided, since the lowest states are too close to rank with confidence.", "The gap depends on the order: in r²SCAN+U+rVV10 and on the same k-points, another state, with opposed spins and no net moment, has a gap that is 0.11 eV wider.", "Occupations of the d shells' natural orbitals, out of 1 for each spin, with U = 1 eV on V: V, majority 0.99 × 3, 0.16, 0.15 and minority 0.12, 0.11, 0.03 × 2, 0.02.", "The band gap is direct, at the zone-boundary point k = (0, 1, 0). Both edges of the gap belong to the majority spin. Here k is in the reciprocal axes of the conventional cell."]}, "run_times": {"relaxation_and_ground_state": ["r²SCAN+U+rVV10 single point, 11 runs: from 9 s (7 atoms, 24 k-points, light settings) to 21 s (14 atoms, 16 k-points, spin-polarised, light settings) on 4 vCPUs (Intel Xeon), summing to 2.7 min.", "r²SCAN+U+rVV10 single point, 3 runs (28 atoms, spin-polarised, light settings): from 5 s to 19 s (both of those: 20 k-points) on 16 vCPUs, summing to 37 s.", "r²SCAN+U+rVV10 relaxation, 4 runs (spin-polarised): from 5 s (7 atoms, 150 k-points, 2 steps) to 13 s (7 atoms, 40 k-points, 6 steps) on 16 vCPUs, summing to 30 s.", "r²SCAN+U+rVV10 single point with band energies, 2 runs (7 atoms, 168 k-points, spin-polarised): 13 s (bands at 14 k-points) and 14 s (bands at 72 k-points) on 16 vCPUs (Intel Xeon).", "Together these used 36 vCPU-minutes."]}}